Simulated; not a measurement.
{"film": "amorphous In–Ga–Zn oxide (In:Ga:Zn = 2:3:1)", "defect": "one added H", "method": "Plane-wave PAW DFT in VASP 6.6.1, with the potentials In_d, Ga_d_GW, Zn, O and H, at 450 eV, in a periodic amorphous cell of about 72 metal atoms, made self-consistent at the one k-point (¼, ¼, ¼). Each run begins with a rough one in PBEsol, which in a charged cell gives a BRMIX warning, as it starts from neutral atoms. Every run is a single point at a structure that r²SCAN relaxed in our DFT code, in a cell that a learned potential had quenched. A defect's structure is a minimum from a search about one site. It needn't be the lowest there, nor its charge the stable one. The cell has one defect for about 100 O, and a uniform background cancels any charge. Its O are matched to the perfect film's by the least movement, which also names any vacant site, and a distance from the defect is from the nearest of that site and its H. r²SCAN and LAK are meta-GGAs, and HSE06 is a screened hybrid. A shift is a core electron's binding energy, as XPS sees it, less its element's mean in the perfect cell. An initial-state shift has no hole, and is that of the depth of r²SCAN's 1s level, for the metals too. A shift with the hole comes from the cost in total energy of taking an electron from one atom's O 1s, In 3d, Ga 2p or Zn 2p shell and out of the cell, while the valence electrons relax, without spin, and the atoms and the other core electrons are held. That cost less the 1s level's depth is set against its mean over eight O, or two atoms of that metal, drawn at random from the perfect cell, and the difference is added to the initial-state shift. A defect's cell is aligned with the perfect one on the levels of the half of the atoms that lie furthest from the defect. The atoms described are any hydroxyl's O, the nearest metal to any H on metal and, where electrons are trapped, the nearby metal or pair of metals whose spheres gain most s electrons in r²SCAN. Beside an H, those must also match the metals that hold the electrons in our DFT code. If that leaves no O or no metal, the most changed one is added, which is that within 4 Å whose 1s level the defect moves most, up or down. In, Ga and Zn count as bonded to O within 2.65, 2.35 and 2.5 Å, and to H within 2.45, 2.2 and 2.25, and H to O within 1.3.", "film's_making": "The film is modelled by 8 cubic, periodic and stoichiometric cells of 174 atoms, with no surface and no hydrogen of their own. A learned potential cooled each from a melt, at 10 K/ps from 1,900 to 700 K, at no pressure. r²SCAN relaxed the cells to zero pressure, though a cube keeps a shear stress of about 1 GPa, and aged them: it put a vacancy (neutral, and +2) or a proton at each O, or a hydride beside each metal atom, relaxed, undid that and relaxed again, and kept any form that was over 0.04 eV lower with no O–O or metal–metal bond. A wider search can still find lower ones. A sputtered or ALD film isn't made so, and its structure may differ.", "known_errors": "An initial-state shift can have the wrong sign beside a defect: in our first 450 or so defects, r²SCAN's hole added 0.4 to 1.0 eV at a hydroxyl, and took 0.3 to 1.0 eV from a metal with trapped electrons, 0.2 ± 0.1 from a hydride's metal and 0.1 ± 0.2 from an O beside a vacancy. Beside a charged defect that was alone, with no free carriers, the shifts would be roughly 0.2 eV higher for each positive charge and lower for each negative one, which can be 100% of them, and that isn't added. The few drawn atoms leave the zero of the shifts with a hole unsure by about 0.04 eV, or 8% of a shift of 0.5 eV. In five defects' cells, a cutoff of 600 eV or four k-points moved r²SCAN's shifts by at most 0.01 eV, or 2% of their mean size. Between gases, such shifts were within about 5% of those of PySCF with all electrons, though each metal had only two or three gases. No larger cell was tried, and no second code has repeated a film.", "lab_check": "Against hydroxyls' measured O 1s shifts in eight crystalline hydroxides and oxyhydroxides, r²SCAN's were 14% (0.16 eV) off on average, mostly too small, which passes our bar of 25%. LAK's and HSE06's were 12% off. In amorphous InGaZnO₄, ZnGa₂O₄ and ZnAl₂O₄, seven separations of O 1s from a metal's line, less the same in that metal's own oxide, were 92% (0.23 eV) off in r²SCAN, which misses that bar, though the sources themselves scatter by 0.1 to 0.3 eV. The shifts of metal–metal bonds in GaSe and InSe had the right sign and were 33% too small, but are too few for a test. No shift at a vacancy or a hydride was checked.", "series": "XPS shifts: added H atoms in amorphous In–Ga–Zn oxide (In:Ga:Zn = 2:3:1)", "cell": {"name": "cell 7, site 93", "atoms_with_no_defect": "In24 Ga36 Zn12 O102", "side_Å": 12.98, "film's_density_g/cm³": 5.81}, "charge": "−1", "hydrogen_is": "a hydroxyl", "atoms_within_4_Å_of_the_defect_or_described_below,_by_their_numbers_in_this_cell,_xyz_in_Å": "H 174: 0.00 0.00 0.00; O 170: 0.35 0.53 0.75; O 147: -0.94 -1.40 -1.11; Ga 29: -0.55 -0.05 2.26; Zn 69: 2.33 -0.20 0.78; O 167: 1.45 -2.05 0.50; O 93: 1.38 -0.24 -2.19; Zn 71: -2.54 -1.09 -0.19; O 73: -1.98 -1.11 1.71; Ga 58: 0.14 -2.80 -0.60; In 3: -0.65 -0.27 -2.83; O 119: -1.02 1.70 -2.39; In 17: -1.99 2.40 -0.43; O 165: -3.11 0.69 -0.63; O 120: 0.43 -1.36 3.05; Ga 26: 0.15 3.41 0.55; O 166: 3.58 0.75 -0.39; O 126: 2.67 1.37 2.16; Ga 36: -0.25 -2.89 2.30; In 10: 2.88 1.16 -2.24; O 74: -1.16 1.11 3.52; O 154: -0.61 -3.82 0.74", "about_this_form": ["In r²SCAN this form's highest filled level lies over the conduction edge or within 0.3 eV of it, so in a larger cell the band may take its electrons.", "Its H is bonded as at charge +1, and metals nearby trap the two further electrons. Except in Ga-rich films with no In, such forms nearly always lie over their site's form at +1 in HSE06, even with the Fermi level at the conduction edge."], "atoms": [{"line": "O 1s of atom 170", "is": "a hydroxyl's O", "neighbours_(and_how_many_O_each_metal_has)": "Ga at 1.85 Å (4 O), Zn at 2.11 Å (5 O); H at 0.980 Å", "from_the_defect_Å": 0.98, "in_the_perfect_film": "Ga at 1.84 Å (4 O), Ga at 1.88 Å (4 O), In at 2.25 Å (6 O)", "moved_from_there_Å": 1.23, "initial-state_shift_in_r²SCAN_eV": 0.54, "of_which_the_change_from_the_perfect_film_eV": 0.29, "shift_with_the_hole_eV": {"r²SCAN": 1.21, "LAK": 1.31, "HSE06": 1.2}}, {"line": "In 3d of atom 17", "is": "a metal with a share of the trapped electrons", "neighbours": "O at 2.05, 2.16, 2.27 and 2.29 Å; nearest metal Ga at 2.57 Å", "from_the_defect_Å": 3.15, "in_the_perfect_film": "O at 2.04, 2.13, 2.17, 2.19, 2.25 and 2.38 Å; nearest metal Ga at 2.97 Å", "moved_from_there_Å": 0.14, "s_electrons_gained_in_r²SCAN": 0.17, "initial-state_shift_in_r²SCAN_eV": -0.45, "of_which_the_change_from_the_perfect_film_eV": -0.17, "shift_with_the_hole_eV": {"r²SCAN": -0.91, "LAK": -0.97, "HSE06": -1.0}}, {"line": "Ga 2p of atom 26", "is": "a metal with a share of the trapped electrons", "neighbours": "O at 1.81, 1.91 and 1.95 Å; nearest metal In at 2.57 Å", "from_the_defect_Å": 3.46, "in_the_perfect_film": "O at 1.77, 1.84, 1.88 and 1.92 Å; nearest metal Ga at 2.79 Å", "moved_from_there_Å": 0.47, "s_electrons_gained_in_r²SCAN": 0.09, "initial-state_shift_in_r²SCAN_eV": -0.42, "of_which_the_change_from_the_perfect_film_eV": -0.42, "shift_with_the_hole_eV": {"r²SCAN": -0.96, "LAK": -1.03, "HSE06": -1.0}}], "other_atoms_within_4_Å": {"columns": "the atom (and its neighbours), its distance from the defect in Å, its initial-state shift in r²SCAN, and the change in that from the perfect film, in eV", "rows": ["O 147 (InGaZn) 2.02 -0.43 0.22", "Ga 29 (4 O) 2.32 0.13 -0.13", "Zn 69 (5 O, was 4 O) 2.46 -0.23 -0.43", "O 167 (Ga2Zn) 2.56 -0.66 -0.14", "O 93 (In3) 2.60 -0.77 -0.05", "Zn 71 (4 O) 2.77 -0.30 -0.04", "O 73 (Ga2Zn, was Ga3Zn) 2.84 0.36 -0.34", "Ga 58 (4 O) 2.86 -0.56 0.10", "In 3 (5 O) 2.91 -0.53 -0.17", "O 119 (In2Ga) 3.11 -0.35 -0.36", "O 165 (InGaZn) 3.24 -0.74 -0.01", "O 120 (Ga2Zn) 3.37 -0.29 -0.01", "O 166 (In2Zn) 3.68 -0.54 -0.12", "O 126 (InGaZn) 3.70 -0.61 -0.35", "Ga 36 (4 O, was 5 O) 3.70 -0.36 -0.21", "In 10 (4 O) 3.83 -0.24 0.03", "O 74 (Ga3) 3.87 0.43 0.19", "O 154 (Ga2) 3.94 -0.81 0.00"]}, "initial-state_shifts_in_r²SCAN_of_the_cell's_101_O_other_than_a_hydroxyl's": {"mean_change_from_the_perfect_film_of_the_11_within_4_Å_eV": -0.09, "greatest_eV": {"here": 0.69, "at_the_same_sites_in_the_perfect_film": 0.7}, "number_over_+0.8_eV": {"here": 0, "at_the_same_sites_in_the_perfect_film": 0}}, "rough_addition_to_the_shifts_beside_the_defect_if_it_were_alone,_with_no_background_or_free_carriers,_as_a_point_charge_in_the_film's_calculated_static_permittivity_eV": -0.2, "mean_seconds_for_one_hole_on_16_vCPUs,_with_the_last_two_starting_from_r²SCAN's_orbitals": {"the start in PBEsol": 299, "r²SCAN": 500, "LAK": 617, "HSE06": 3397}, "run_times": ["r²SCAN ground state, with core levels and field gradients, in VASP, 2 runs (174 to 175 atoms): 737 to 748 s each on 16 vCPUs (AMD EPYC).", "single points with a core hole in r²SCAN, then LAK, then HSE06, in VASP, 3 runs (175 atoms): 4,434 to 5,336 s each on 16 vCPUs (AMD EPYC, Intel Xeon).", "LAK ground state, with core levels and field gradients, in VASP (175 atoms): 855 s on 16 vCPUs (AMD EPYC).", "HSE06 ground state, with core levels and field gradients, in VASP (175 atoms): 3,427 s on 16 vCPUs (AMD EPYC)."]}